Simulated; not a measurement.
{"formula": "CaTcO4Br", "space_group": "C2/m", "property": "relaxed structure and formation energy", "method": {"name": "r²SCAN", "program": "dft", "known_error": "On oxides and halides in our tests, it missed measured formation enthalpies by 0.07 eV per atom and volumes by 1% on average. Its competing phases and elements may have used any of our builds. Put on one zero, their energies agreed within 0.13 meV per atom in nine of ten, but about one magnetic run in fifty ended in another state."}, "notes": ["The hull is built from a list of measured and predicted phases of these elements, in the same method. Most of those were relaxed by a learned potential and then loosely by DFT, which in a few left the potential's cell as it was.", "In our tests the cohesive energies of 22 transition metals missed by 0.4 eV per atom on average, and a compound carries its elements' errors in proportion.", "The density takes Tc's mass number as 98.", "A label such as O1 counts that element's sites, in the structure's order.", "Our list of phases has no other structure of this formula, so none was compared.", "Technetium has no stable isotope, so this crystal is radioactive.", "The gap in r²SCAN is typically 20 to 30% too narrow, by our tests."], "caution": "Some of these results are doubtful; see the notes after them.", "structure": {"cell": {"a": 10.317, "b": 7.305, "c": 9.74, "beta": 117.48}, "sites": [["Ca", "4i", 0.1895, 0, 0.2033], ["Tc", "4i", 0.3759, 0, 0.6734], ["O", "4i", 0.2708, 0, 0.4765], ["O", "4i", 0.443, 0, 0.2827], ["O", "8j", 0.1627, 0.3099, 0.2502], ["Br", "4i", 0.117, 0, 0.8857]], "relaxed_in": "r²SCAN", "before_relaxation": {"source": "a calculated one from the Alexandria database", "space_group": "C2/m", "cell": {"a": 10.762, "b": 7.449, "c": 9.051, "beta": 116.46}, "sites": [["Ca", "4i", 0.1961, 0, 0.1922], ["Tc", "4i", 0.3902, 0, 0.7007], ["O", "4i", 0.3108, 0, 0.4858], ["O", "4i", 0.4301, 0, 0.2251], ["O", "8j", 0.1599, 0.3104, 0.2278], ["Br", "4i", 0.0846, 0, 0.8435]]}}, "values": {"formation_energy_eV_per_atom": -2.014, "energy_above_hull_meV_per_atom": 3, "cohesive_energy_eV_per_atom": 5.02, "band_gap_eV": 1.99, "gap_is_direct": false, "least_direct_gap_eV": 2.11, "density_g_per_cm3": 2.88, "volume_Å3_per_atom": 23.26, "magnetic_order": "none", "dimensions_of_bonding": 3, "is_polar": false, "nearest_neighbours_Å": {"Tc–O": 1.71, "Ca–O": 2.35, "Ca–Br": 2.83}, "neighbours": {"Ca": "4 O (2 at 2.35, 1 at 2.36 and 1 at 2.39 Å) and 2 Br at 2.83 and 2.87 Å [CaO₄Br₂ octahedron, angles 78 to 103°]", "Tc": "4 O at 1.71 Å [TcO₄ tetrahedron]", "O1": "1 Tc at 1.71 Å and 1 Ca at 2.39 Å", "O2": "1 Tc at 1.71 Å and 1 Ca at 2.36 Å", "O3": "1 Tc at 1.71 Å and 1 Ca at 2.35 Å", "Br": "2 Ca at 2.83 and 2.87 Å (92° apart)"}, "shortest_distances_of_other_pairs_Å": {"Ca–Tc": 4.0}, "lowest_mixture_of_other_formulas": [{"formula": "CaTc2O8", "space_group": "R-3", "share_of_atoms": 0.786, "formation_energy_eV_per_atom": -1.937, "structure_is_by_analogy": true}, {"formula": "CaBr2", "space_group": "R-3m", "share_of_atoms": 0.214, "formation_energy_eV_per_atom": -2.313, "structure_is_from": "Alexandria"}], "energy_above_that_mixture_meV_per_atom": 3}, "notes_on_the_results": {"notes": ["DFT reaches this structure both by itself and after a learned potential has taken the relaxation's first steps. No distortion of lower symmetry was looked for, except any that an order of spins or orbitals brings, so the crystal may be unstable against one.", "The crystal's relaxation moved far from the starting structure.", "Through its 4 O and 2 Br, Ca shares an edge with 1 Ca, and corners with 4 Tc. Through its 4 O, Tc shares corners with 4 Ca.", "The formation energy is relative to fcc Ca, hcp Tc, O₂ molecules and solid Br₂.", "The CaBr₂ in the mixture lies 8 meV per atom below a measured form, which is in space group Pnnm (COD 4031227).", "No moments survive from a start with parallel spins.", "The band gap is indirect, from the zone-boundary point k = (1, 0, −0.5) to Γ. The least direct gap lies at a point near k = (0.22, 0, −0.06). Here k is in the reciprocal axes of the conventional cell."]}, "run_times": {"relaxation_and_ground_state": ["The learned potential PET-MAD, first guess at the structure, which DFT may not use (14 atoms): 14 s on 4 vCPUs (AMD EPYC).", "r²SCAN single point, 2 runs (14 atoms, spin-polarised): 24 s (32 k-points) and 39 s (40 k-points) on 4 vCPUs (Intel Xeon).", "r²SCAN single point (14 atoms, 147 k-points): 5 s on 16 vCPUs (AMD EPYC).", "r²SCAN relaxation (14 atoms, 40 k-points, 7 steps): 20 s on 16 vCPUs (Intel Xeon).", "r²SCAN relaxation, 2 runs (14 atoms): 16 s (24 k-points, 2 steps) and 25 s (18 k-points, 9 steps) on 4 vCPUs (Intel Xeon).", "r²SCAN single point with band energies (14 atoms, 40 k-points, bands at 76 k-points): 14 s on 16 vCPUs (Intel Xeon).", "r²SCAN single point with band energies (14 atoms, 40 k-points, bands at 32 k-points): 24 s on 4 vCPUs (Intel Xeon).", "Together these used 20 vCPU-minutes."]}}